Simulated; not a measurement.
{"formula": "Na2LiInF6", "space_group": "P2_1/c", "property": "electric field gradients and quadrupole couplings", "method": {"name": "r²SCAN", "program": "dft", "known_error": "In our tests on 74 crystals, 83 quadrupole couplings of various elements lay typically 10% from the measured ones, and within 25% four times in five, though small ones can be far off."}, "notes": ["The gradients are for atoms at rest. Vzz is the tensor's principal value of largest size. A coupling is the size of eQVzz/h, for the isotope's tabulated quadrupole moment Q (Stone, IAEA, INDC(NDS)-0833, 2021). A site's number counts its element's sites in the structure's order.", "Spin–orbit coupling is left out, which can move the gradients at and beside In. In our tests it moved some heavy elements' by next to nothing, and Bi's in Bi₂Se₃ by over half.", "The remaining notes are on the crystal's structure and ground state.", "The gap of a halide in r²SCAN is typically 25 to 35% too narrow, by our tests."], "caution": "Some of these results are doubtful; see the notes after them.", "values": {"sites": {"Na": {"Vzz_1e21_V_per_m2": -0.7, "asymmetry": 0.85, "isotope": "23Na", "quadrupole_coupling_size_MHz": 1.76, "highest_NQR_line_MHz": 0.981}, "Li": {"Vzz_1e21_V_per_m2": 0.046, "asymmetry": 0.21, "isotope": "7Li", "quadrupole_coupling_size_MHz": 0.045, "highest_NQR_line_MHz": 0.023}, "In": {"Vzz_1e21_V_per_m2": 2.05, "asymmetry": 0.47, "Vzz_axis": "at 46° to its shortest bond (to F)", "isotope": "115In", "quadrupole_coupling_size_MHz": 38.3, "highest_NQR_line_MHz": 6.27}, "F1": {"Vzz_1e21_V_per_m2": 7.16, "asymmetry": 0.09}, "F2": {"Vzz_1e21_V_per_m2": 7.34, "asymmetry": 0.07}, "F3": {"Vzz_1e21_V_per_m2": 7.22, "asymmetry": 0.15}}}, "structure": {"cell": {"a": 5.409, "b": 5.621, "c": 9.44, "beta": 123.28}, "sites": [["Na", "4e", 0.2204, 0.062, 0.7447], ["Li", "2a", 0, 0, 0], ["In", "2d", 0.5, 0, 0.5], ["F", "4e", 0.1341, 0.2026, 0.4416], ["F", "4e", 0.2352, 0.6994, 0.4344], ["F", "4e", 0.3703, 0.0479, 0.25]], "relaxed_in": "r²SCAN", "starting_structure": "a calculated one from the Alexandria database"}, "ground_state": {"method": "r²SCAN", "program": "dft", "energy_above_hull_meV_per_atom": 14, "magnetic_order": "none"}, "notes_on_the_results": {"notes": ["By Löwdin's projections, In's p orbital along the axis of Vzz holds 0.33 electrons, and the two across it 0.35 each on average. These counts move charge from anions to cations, so they compare only between sites with like neighbours, and to about 0.03 electron. In our tests an imbalance of under 0.2 electron followed the gradient poorly.", "Where the asymmetry is near 1, Vzz's sign and axis say little."]}, "run_times": {"this_property": ["r²SCAN single point with electric field gradients (20 atoms, 168 k-points): 12 s on 16 vCPUs (AMD EPYC).", "r²SCAN single point (20 atoms, 168 k-points): 12 s on 16 vCPUs (Intel Xeon).", "Together these used 6.4 vCPU-minutes."]}}